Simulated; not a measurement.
{"material": "Cr(110) on N-ended TaN(11−21) (ε-TaN structure)", "family": "metal films on conducting carbides and nitrides", "design": {"metal": "Cr(110)", "substrate": "epsilon-TaN(11-21):N"}, "interface": "Cr(110) on N-ended TaN(11−21) (ε-TaN structure)", "metal_structure": "bcc", "model": "A clean film on a clean face, at 0 K. It is strained to a common cell with at least six of its atoms to a layer, and never to a smaller one or a multiple of that, even where the two lattices match, so it usually meets the face at many different sites. The work of adhesion is the work to part them, or twice the metal's surface energy if that is less. The contact angle follows from it by the Young–Dupré equation.", "method": "r²SCAN+rVV10 with PAW at 450 eV, in our DFT code. The learned potential PET-MAD searched for the face's reconstruction and the film's placing, and DFT relaxed the lowest that it found, with the ceramic's lower half held and the film's outer layers rigid. There is no dipole correction. Each material's crystal and surface energy, and an insulator's band edges, were calculated once beforehand, and aren't among this design's timed runs.", "check_against_measurements": {"summary": "The work of adhesion was compared with published wetting, mostly read at second hand (Samsonov 1980, Xiao 1996, Nicholas 1998, Frage 2002, and others). Nearly all is of liquid drops, whose works were divided by 0.78, the median ratio of the liquids' measured tensions to the calculated surface energies. Only six pairs on these crystals were scored, too few for a verdict. Changes between Ag, Cu, Co and Ni on TiN were 0.89 J/m² off, against 1.68 for predicting none. The one change of substrate was 2.7 J/m² off, against a single doubtful angle for Co on ZrN, so the least change is supported only for a change of metal. On TiN and TiC, Ag, Cu, Co and Sn came out 0.5 to 1.2 J/m² too high. Pairs that reacted in the laboratory or were disputed were left out, though some are allowed here, such as Co on TiC. The angle was not scored, and the height is unchecked. Those six are all on the rock salt structure. Two that were found later, Cu on Mo₂C and Ag on Ti₂SnC, were missed by 0.1 and 0.2 J/m². The second was calculated to wet fully, so its value is just twice silver's surface energy. The other structures are unchecked, as are films of Sb, Bi and compounds.", "properties": {"work of adhesion": {"bar": "missed, with an error in a change of 1.30 J/m² where at most 0.45 was allowed, on 4 independent changes where 8 were needed", "least_change_taken_as_resolved": "1.5 J/m²"}}}, "warnings": ["This face's ending names its highest atoms, or an ionic crystal's highest cation, which needn't make up its whole outer plane.", "This method makes chromium far too magnetic, with 2.4 to 2.8 μB inside test films and a lattice constant of 2.945 Å in our DFT code, and 2.7 μB and 2.950 Å for the crystal in VASP, against a measured 0.62 μB and 2.884 Å (as quoted by Harris-Lee et al. 2021, arXiv:2103.02532). Held nonmagnetic, in cells of other strains, its surface energy was a quarter higher, and its work to part about 0.1 J/m² higher on three oxides and 1.0 higher on one nitride. So its values needn't be real chromium's.", "The pair was screened for reactions by a potential with no spin, which can miss this metal's."], "work_of_adhesion_J_per_m2": 3.66, "work_to_part_J_per_m2": 3.66, "work_to_part_before_sides_relax_J_per_m2": 4.79, "work_to_part_by_PET_MAD_J_per_m2": 4.08, "given_back_as_sides_relax_J_per_m2": {"film": 0.37, "ceramic": 0.76}, "contact_angle_degrees": 80, "metal_surface_energy_J_per_m2": 3.13, "ceramic_surface_energy_mean_of_both_faces_J_per_m2": 3.29, "first_layer_above_highest_ceramic_atom_angstrom": 0.92, "first_layer_to_nearest_ceramic_atom": {"Cr–Ta": {"least_angstrom": 2.5, "mean_angstrom": 2.85, "film_atoms": 12, "film_atoms_near_the_least": 8, "near_means_within_angstrom": 0.35}, "Cr–N": {"least_angstrom": 1.99, "mean_angstrom": 2.38, "film_atoms": 12, "film_atoms_near_the_least": 8, "near_means_within_angstrom": 0.35}}, "in_the_top_angstrom_of_a_cell_of_the_bare_face": "2 N and 1 Ta", "area_angstrom2": 70.0, "film_principal_strains": [0.0172, -0.065], "angle_as_laid_between_film_shortest_in_plane_bond_and_face_shortest_repeat_degrees": 11.5, "k_mesh": [3, 3, 1], "crystals": ["TaN is indexed in P-62m, with a = 5.189 Å, c = 2.904 Å, as DFT relaxed it. It started from the Crystallography Open Database's entry 2106407, which PET-MAD relaxed first."], "structure_relaxed_by_PET_MAD": {"cell_angstrom": [[-5.101, 5.886, 0.0], [-6.792, -5.886, 0.0], [0.0, 0.0, 27.149]], "elements": ["Ta", "Ta", "N", "N", "N", "N", "N", "N", "Ta", "Ta", "Ta", "Ta", "Ta", "Ta", "N", "N", "N", "N", "N", "N", "Ta", "Ta", "Ta", "Ta", "Ta", "Ta", "N", "N", "N", "N", "N", "N", "Ta", "Ta", "Ta", "Ta", "Ta", "Ta", "N", "N", "N", "N", "N", "N", "Ta", "Ta", "Ta", "Ta", "Ta", "Ta", "N", "N", "N", "N", "N", "N", "Ta", "Ta", "Ta", "Ta", "Cr", "Cr", "Cr", "Cr", "Cr", "Cr", "Cr", "Cr", "Cr", "Cr", "Cr", "Cr", "Cr", "Cr", "Cr", "Cr", "Cr", "Cr", "Cr", "Cr", "Cr", "Cr", "Cr", "Cr", "Cr", "Cr", "Cr", "Cr", "Cr", "Cr", "Cr", "Cr", "Cr", "Cr", "Cr", "Cr", "Cr", "Cr", "Cr", "Cr", "Cr", "Cr", "Cr", "Cr", "Cr", "Cr", "Cr", "Cr"], "positions_angstrom": [[-6.768, 1.5, 13.62], [-7.878, -4.581, 13.616], [-4.643, -1.654, 13.762], [-3.853, 4.232, 13.744], [-8.216, -2.647, 13.977], [-6.238, 3.222, 14.7], [-2.262, -0.382, 13.266], [-8.197, 0.025, 13.535], [-5.773, 4.205, 12.942], [-6.648, -1.581, 13.159], [-10.275, 0.327, 13.151], [-4.15, 0.332, 13.116], [-3.697, -2.593, 12.208], [-2.827, 3.232, 12.277], [-6.002, 0.099, 11.9], [-6.87, -5.792, 11.798], [-7.043, 3.882, 11.262], [-7.864, -1.96, 11.359], [-9.652, 1.597, 11.45], [-3.688, 1.592, 11.384], [-5.756, 2.099, 11.093], [-6.608, -3.759, 11.134], [-8.072, 0.16, 11.201], [-2.112, 0.115, 11.101], [-5.101, -0.978, 10.278], [-4.249, 4.908, 10.237], [-7.408, 1.687, 9.768], [-1.462, 1.687, 9.768], [-3.323, -0.333, 9.424], [-9.269, -0.333, 9.424], [-5.99, -2.645, 9.424], [-5.144, 3.241, 9.424], [-9.493, 1.805, 9.216], [-3.546, 1.805, 9.216], [-7.229, 3.767, 9.216], [-8.074, -2.119, 9.216], [-6.525, 0.669, 8.24], [-7.37, -5.217, 8.24], [-3.699, -2.589, 7.776], [-9.646, -2.589, 7.776], [-5.583, -4.575, 7.514], [-4.737, 1.311, 7.514], [-1.468, -1.012, 7.514], [-7.414, -1.012, 7.514], [-5.8, -2.434, 7.27], [-4.955, 3.452, 7.27], [-3.557, -0.493, 7.268], [-9.503, -0.493, 7.268], [-7.876, 2.227, 6.273], [-8.721, -3.659, 6.273], [-5.188, -0.877, 5.946], [-4.342, 5.009, 5.946], [-6.117, 2.947, 5.5], [-6.962, -2.939, 5.5], [-8.841, 0.586, 5.503], [-2.894, 0.586, 5.503], [-5.856, -4.749, 5.502], [-5.01, 1.137, 5.502], [-1.259, -0.765, 5.502], [-7.205, -0.765, 5.502], [-7.563, 2.488, 15.871], [-10.078, 5.321, 15.456], [-9.445, 0.525, 15.564], [-12.223, 3.24, 15.613], [-11.663, -1.376, 15.481], [-14.597, 1.305, 15.716], [-7.409, 4.943, 15.357], [-5.022, 1.894, 15.617], [-9.771, 2.897, 15.264], [-7.264, -0.12, 15.594], [-11.794, 0.935, 15.719], [-9.498, -2.138, 15.41], [-8.653, 3.897, 17.493], [-6.094, 0.915, 17.535], [-10.86, 1.894, 17.59], [-8.347, -1.1, 17.53], [-13.146, -0.096, 17.522], [-10.627, -2.98, 17.529], [-6.176, 3.447, 17.611], [-8.791, 6.271, 17.518], [-8.552, 1.35, 17.61], [-11.012, 4.312, 17.51], [-10.695, -0.608, 17.556], [-13.317, 2.356, 17.57], [-7.36, 2.367, 19.567], [-9.91, 5.31, 19.567], [-9.624, 0.405, 19.567], [-12.174, 3.348, 19.567], [-11.888, -1.557, 19.567], [-14.438, 1.386, 19.567], [-7.503, 4.82, 19.567], [-4.952, 1.877, 19.567], [-9.767, 2.858, 19.567], [-7.216, -0.085, 19.567], [-12.031, 0.896, 19.567], [-9.48, -2.047, 19.567], [-8.635, 3.839, 21.649], [-6.084, 0.896, 21.649], [-10.899, 1.877, 21.649], [-8.348, -1.066, 21.649], [-13.163, -0.085, 21.649], [-10.612, -3.028, 21.649], [-6.228, 3.348, 21.649], [-8.778, 6.291, 21.649], [-8.492, 1.386, 21.649], [-11.042, 4.329, 21.649], [-10.756, -0.576, 21.649], [-13.306, 2.367, 21.649]]}, "structure_relaxed_by_DFT": {"cell_angstrom": [[-5.101, 5.886, 0.0], [-6.792, -5.886, 0.0], [0.0, 0.0, 27.149]], "elements": ["Ta", "Ta", "N", "N", "N", "N", "N", "N", "Ta", "Ta", "Ta", "Ta", "Ta", "Ta", "N", "N", "N", "N", "N", "N", "Ta", "Ta", "Ta", "Ta", "Ta", "Ta", "N", "N", "N", "N", "N", "N", "Ta", "Ta", "Ta", "Ta", "Ta", "Ta", "N", "N", "N", "N", "N", "N", "Ta", "Ta", "Ta", "Ta", "Ta", "Ta", "N", "N", "N", "N", "N", "N", "Ta", "Ta", "Ta", "Ta", "Cr", "Cr", "Cr", "Cr", "Cr", "Cr", "Cr", "Cr", "Cr", "Cr", "Cr", "Cr", "Cr", "Cr", "Cr", "Cr", "Cr", "Cr", "Cr", "Cr", "Cr", "Cr", "Cr", "Cr", "Cr", "Cr", "Cr", "Cr", "Cr", "Cr", "Cr", "Cr", "Cr", "Cr", "Cr", "Cr", "Cr", "Cr", "Cr", "Cr", "Cr", "Cr", "Cr", "Cr", "Cr", "Cr", "Cr", "Cr"], "positions_angstrom": [[-6.958, 1.52, 13.59], [-7.815, -4.553, 13.611], [-4.637, -1.599, 13.743], [-3.878, 4.26, 13.779], [-8.203, -2.584, 14.026], [-6.322, 3.194, 14.771], [-2.263, -0.272, 13.23], [-8.198, -0.054, 13.209], [-5.838, 4.197, 13.013], [-6.664, -1.586, 13.131], [-10.188, 0.328, 13.201], [-4.208, 0.355, 13.14], [-3.704, -2.616, 12.164], [-2.821, 3.237, 12.311], [-5.959, 0.098, 11.848], [-6.828, -5.797, 11.843], [-7.046, 3.898, 11.274], [-7.881, -1.985, 11.338], [-9.667, 1.591, 11.399], [-3.69, 1.598, 11.399], [-5.773, 2.108, 11.11], [-6.629, -3.768, 11.129], [-8.05, 0.147, 11.129], [-2.107, 0.123, 11.107], [-5.107, -0.973, 10.246], [-4.254, 4.911, 10.254], [-7.408, 1.687, 9.768], [-1.462, 1.687, 9.768], [-3.323, -0.333, 9.424], [-9.269, -0.333, 9.424], [-5.99, -2.645, 9.424], [-5.144, 3.241, 9.424], [-9.493, 1.805, 9.216], [-3.546, 1.805, 9.216], [-7.229, 3.767, 9.216], [-8.074, -2.119, 9.216], [-6.525, 0.669, 8.24], [-7.37, -5.217, 8.24], [-3.699, -2.589, 7.776], [-9.646, -2.589, 7.776], [-5.583, -4.575, 7.514], [-4.737, 1.311, 7.514], [-1.468, -1.012, 7.514], [-7.414, -1.012, 7.514], [-5.8, -2.434, 7.27], [-4.955, 3.452, 7.27], [-3.557, -0.493, 7.268], [-9.503, -0.493, 7.268], [-7.876, 2.227, 6.273], [-8.721, -3.659, 6.273], [-5.188, -0.877, 5.946], [-4.342, 5.009, 5.946], [-6.117, 2.947, 5.5], [-6.962, -2.939, 5.5], [-8.841, 0.586, 5.503], [-2.894, 0.586, 5.503], [-5.856, -4.749, 5.502], [-5.01, 1.137, 5.502], [-1.259, -0.765, 5.502], [-7.205, -0.765, 5.502], [-7.588, 2.255, 15.99], [-10.095, 5.195, 15.6], [-9.653, 0.367, 15.966], [-12.274, 3.191, 15.725], [-11.75, -1.463, 15.63], [-14.595, 1.295, 15.798], [-7.528, 4.711, 15.593], [-5.094, 1.822, 15.703], [-9.842, 2.74, 15.081], [-7.322, -0.159, 15.828], [-11.988, 0.853, 15.888], [-9.509, -2.078, 15.486], [-8.752, 3.784, 17.855], [-6.148, 0.797, 17.867], [-10.966, 1.827, 17.903], [-8.409, -1.178, 17.887], [-13.231, -0.178, 17.845], [-10.704, -3.094, 17.828], [-6.301, 3.289, 17.885], [-8.869, 6.193, 17.802], [-8.586, 1.301, 17.956], [-11.111, 4.218, 17.827], [-10.806, -0.686, 17.883], [-13.396, 2.298, 17.854], [-7.435, 2.282, 19.992], [-9.986, 5.225, 19.992], [-9.699, 0.32, 19.992], [-12.25, 3.263, 19.992], [-11.963, -1.642, 19.992], [-14.514, 1.301, 19.992], [-7.578, 4.735, 19.992], [-5.028, 1.792, 19.992], [-9.842, 2.773, 19.992], [-7.292, -0.17, 19.992], [-12.106, 0.811, 19.992], [-9.556, -2.132, 19.992], [-8.71, 3.754, 22.075], [-6.16, 0.811, 22.075], [-10.974, 1.792, 22.075], [-8.424, -1.151, 22.075], [-13.238, -0.17, 22.075], [-10.688, -3.113, 22.075], [-6.303, 3.263, 22.075], [-8.854, 6.206, 22.075], [-8.567, 1.301, 22.075], [-11.118, 4.244, 22.075], [-10.831, -0.661, 22.075], [-13.382, 2.282, 22.075]]}, "notes_on_the_results": {"warnings": ["The ceramic's top, from which the height is taken, is at its highest N, and 0.44 Å above the bare face's. Of the atoms in its outer 1 Å, 3 of 4 N have risen by 0.18 to 0.44 Å and 1 of 4 N has sunk by 0.30 Å. The rest have kept their heights within 0.1 Å."]}, "run_times": ["search of a film's placings with PET-MAD (108 atoms): 83 s on 16 vCPUs (Intel Xeon).", "r²SCAN+rVV10 relaxation of a slab in our DFT code (108 atoms): 718 s on 60 vCPUs (AMD EPYC).", "r²SCAN+rVV10 relaxation of a slab in our DFT code, 5 runs (48 to 60 atoms): 41 to 353 s each on 16 vCPUs (AMD EPYC)."]}